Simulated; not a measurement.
{"formula": "Pt3AuZn4", "space_group": "P4/mmm", "property": "relaxed structure and formation energy", "method": {"name": "r²SCAN", "program": "our DFT code", "known_error": "On alloys and other crystals with few anions or none in our tests, it missed measured formation enthalpies by 0.05 eV per atom and volumes by 1.5% on average. Its competing phases and elements may have used any of our builds. Put on one zero, their energies agreed within 0.13 meV per atom in nine of ten, but about one magnetic run in fifty ended in another state."}, "notes": ["A learned potential took the relaxation's first steps, and DFT finished it. No distortion of lower symmetry was looked for, except any that an order of spins or orbitals brings, so the crystal may be unstable against one.", "The values with spin–orbit coupling rest on a further run, with no atom moved. All the others leave it out. In our tests on six compounds, our DFT code and VASP differed by 0.01 eV per atom on average in the coupling's effect on the formation energy.", "The hull is built from a list of measured and predicted phases of these elements, in the same method. Most of those were relaxed by a learned potential and then loosely by DFT, which in a few left the potential's cell as it was.", "In our tests the cohesive energies of 22 transition metals missed by 0.4 eV per atom on average, and a compound carries its elements' errors in proportion.", "The states at the Fermi level are averaged over about 0.1 eV.", "A label such as Pt1 counts that element's sites, in the structure's order.", "The formation energy is relative to fcc Pt, fcc Au and hcp Zn.", "Our list of phases has no other structure of this formula, so none was compared."], "structure": {"cell": {"a": 2.864, "c": 14.18}, "sites": [["Pt", "1a", 0, 0, 0], ["Pt", "2g", 0, 0, 0.2446], ["Au", "1b", 0, 0, 0.5], ["Zn", "2h", 0.5, 0.5, 0.1215], ["Zn", "2h", 0.5, 0.5, 0.3639]], "relaxed_in": "r²SCAN", "before_relaxation": {"source": "a calculated one from the Alexandria database", "space_group": "P4/mmm", "cell": {"a": 2.899, "c": 14.297}, "sites": [["Pt", "1a", 0, 0, 0], ["Pt", "2g", 0, 0, 0.2446], ["Au", "1b", 0, 0, 0.5], ["Zn", "2h", 0.5, 0.5, 0.1215], ["Zn", "2h", 0.5, 0.5, 0.3641]]}}, "values": {"formation_energy_eV_per_atom": -0.526, "energy_above_hull_meV_per_atom": 6, "cohesive_energy_eV_per_atom": 3.82, "band_gap_eV": 0.0, "states_at_fermi_level_per_eV_per_atom": 0.24, "unenhanced_sommerfeld_coefficient_mJ_per_K2_per_mol_of_atoms": 0.56, "density_g_per_cm3": 14.9, "volume_Å3_per_atom": 14.54, "magnetic_order": "none", "formation_energy_with_spin_orbit_eV_per_atom": -0.504, "band_gap_with_spin_orbit_eV": 0.0, "states_at_fermi_level_with_spin_orbit_per_eV_per_atom": 0.25, "dimensions_of_bonding": 3, "is_polar": false, "nearest_neighbours_Å": {"Pt–Zn": 2.64, "Au–Zn": 2.8}, "neighbours": {"Pt1": "8 Zn at 2.66 Å and 4 Pt at 2.86 Å [cuboctahedron]", "Pt2": "8 Zn (4 at 2.64 and 4 at 2.67 Å) and 4 Pt at 2.86 Å [cuboctahedron]", "Au": "8 Zn at 2.80 Å and 4 Au at 2.86 Å [cuboctahedron]", "Zn1": "8 Pt (4 at 2.66 and 4 at 2.67 Å) and 4 Zn at 2.86 Å [cuboctahedron]", "Zn2": "4 Pt at 2.64 Å, 4 Au at 2.80 Å and 4 Zn at 2.86 Å [cuboctahedron]"}, "shortest_distances_of_other_pairs_Å": {"Pt–Au": 3.62}, "lowest_mixture_of_other_formulas": [{"formula": "PtZn", "space_group": "P4/mmm", "share_of_atoms": 0.75, "formation_energy_eV_per_atom": -0.632, "structure_is_from": "the Materials Project"}, {"formula": "AuZn", "space_group": "P2_13", "share_of_atoms": 0.25, "formation_energy_eV_per_atom": -0.232, "structure_is_by_analogy": true}], "energy_above_that_mixture_meV_per_atom": 6}, "notes_on_the_results": {"notes": ["The AuZn in the mixture lies 10 meV per atom below a measured form, which is in space group Pm-3m (COD 1510322).", "The relaxed crystal is itself among the listed phases, one from Alexandria.", "No lower state came from starting with parallel spins."]}, "run_times": {"relaxation_and_ground_state": ["The learned potential PET-MAD, first guess at the structure, which DFT may not use (8 atoms): 13 s on 4 vCPUs (AMD EPYC).", "Our DFT code, r²SCAN single point, 5 runs (8 atoms): from 7 s (72 k-points, spin-polarised) to 15 s (864 k-points) on 4 vCPUs (AMD EPYC), summing to 54 s.", "Our DFT code, r²SCAN relaxation (8 atoms, 324 k-points, 5 steps): 13 s on 4 vCPUs (AMD EPYC).", "Our DFT code, r²SCAN relaxation (8 atoms, 864 k-points, 5 steps): 11 s on 16 vCPUs (AMD EPYC).", "Our DFT code, r²SCAN single point with band energies (8 atoms, 392 k-points, bands at 198 k-points): 23 s on 4 vCPUs (AMD EPYC).", "Our DFT code, r²SCAN single point with density of states (8 atoms, 162 k-points, 1,296-point k-mesh for the density of states): 15 s on 4 vCPUs (AMD EPYC).", "Our DFT code, r²SCAN+SOC single point with density of states (8 atoms, 162 k-points, 1,296-point k-mesh for the density of states): 17 s on 16 vCPUs (AMD EPYC).", "Together these used 15 vCPU-minutes."]}}